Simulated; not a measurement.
{"formula": "La2NiIrO6", "space_group": "P-1", "property": "Bader charges", "method": {"name": "r²SCAN+U (U = 2.4 eV on Ni), with Bader's analysis of the density", "program": "our DFT code", "known_error": "In our tests on over 100 crystals, our DFT code's and VASP's mean charges of an element differed by 0.01 e in the median, and by about 0.3 e at most, in perchlorates, where our DFT code's match a calculation with all the electrons."}, "notes": ["A Bader charge is not an oxidation state: in a salt it's usually smaller, and in an alloy it also counts how the atoms share the space.", "Our own script averages the atoms' charges, and gives any maximum of the density on a bond between two like atoms of a non-metal or metalloid to those atoms.", "The values leave out spin–orbit coupling.", "The remaining notes are on the crystal's structure and ground state.", "The magnetic orders were compared without spin–orbit coupling, which is strong on Ir, and can change which is lowest.", "r²SCAN+U can choose the wrong magnetic order, or give one to a crystal that really has none."], "caution": "The crystal's structure or ground state is in some doubt; see the notes after the results.", "structure": {"cell": {"a": 5.47, "b": 5.478, "c": 5.532, "alpha": 61.57, "beta": 62.68, "gamma": 62.8}, "sites": [["La", "2i", 0.252, 0.2523, 0.2444], ["Ni", "1a", 0, 0, 0], ["Ir", "1h", 0.5, 0.5, 0.5], ["O", "2i", 0.1743, 0.3328, 0.7679], ["O", "2i", 0.2476, 0.8353, 0.6638], ["O", "2i", 0.3276, 0.7272, 0.1787]], "relaxed_in": "r²SCAN+U (U = 2.4 eV on Ni)", "starting_structure": "a calculated one from the Alexandria database"}, "values": {"mean_charges_e": {"La": 2.15, "Ni": 1.35, "Ir": 1.69, "O": -1.22}, "mean_basin_volumes_Å3": {"La": 17.5, "Ni": 8.3, "Ir": 11.8, "O": 11.4}}, "ground_state": {"method": "r²SCAN+U", "program": "our DFT code", "energy_above_hull_meV_per_atom": 11, "magnetic_order": "antiferromagnetic"}, "notes_on_the_results": {"notes": ["The remaining notes are on the crystal's structure and ground state.", "The crystal's relaxation began in space group R-3 with 10 atoms in the primitive cell, and didn't keep that symmetry.", "The crystal lies 11 meV per atom above another structure of this formula, one from the Materials Project in space group P2_1/c.", "The crystal has moments on Ir, which has no U, and in our tests on such compounds so narrow a gap in r²SCAN+U was typically a seventh of HSE06's."]}, "run_times": {"this_property": ["Our DFT code, r²SCAN+U single point with Bader charges (20 atoms, 200 k-points, spin-polarised): 2.1 min on 16 vCPUs (Intel Xeon)."]}}